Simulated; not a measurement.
{"title": "HF replacing NH₂ on (*N)₂(*NH)Zr(NH₂), on β-Si₃N₄(0001) with 6.0 NH₂ and 6.0 NH per nm²", "sort": "exchange of an end group", "process": "chemical etching, by neutral molecules or atoms in a vacuum, with no ions, light or solvent", "equation": "(*N)₂(*NH)Zr(NH₂) + HF(g) → (*N)₂(*NH)ZrF + NH₃(g)", "notation": "A star marks an atom that is bound to the rest of the solid, a dot a dangling bond, and (g) one molecule or atom in the gas.", "surface": "β-Si₃N₄(0001) with 6.0 NH₂ and 6.0 NH per nm². Zr took the place of the reacting Si atom. The reacting atom also has a dative bond to *NH, which the step's equation leaves out.", "molecules": ["HF, hydrogen fluoride"], "series": [{"series": "A molecule breaks one of a surface atom's bonds (the proton's relay: none; the surface: β-Si₃N₄(0001) with 6.0 NH₂ and 6.0 NH per nm²; the site: 1; the bond: to NH₂; the atom's end groups: (NH₂); the atom's bonds to the solid: 3; the reacting element: Zr)", "what_changes": "the etchant", "here": "HF"}, {"series": "A molecule breaks one of a surface atom's bonds (the etchant: HF; the surface: β-Si₃N₄(0001) with 6.0 NH₂ and 6.0 NH per nm²; the site: 1; the bond: to NH₂; the atom's end groups: (NH₂); the atom's bonds to the solid: 3; the reacting element: Zr)", "what_changes": "the proton's relay", "here": "none"}, {"series": "A molecule breaks one of a surface atom's bonds (the etchant: HF; the proton's relay: none; the surface: β-Si₃N₄(0001) with 6.0 NH₂ and 6.0 NH per nm²; the site: 1; the bond: to NH₂; the atom's end groups: (NH₂); the atom's bonds to the solid: 3)", "what_changes": "the reacting element", "here": "Zr"}], "method": {"slab": "The slab was cut from the bulk crystal, with five atomic planes. Its lowest layers are held at the bulk's places, and their cut bonds are capped with H. Its top was annealed with the learned potential PET-MAD-S 1.6, and r²SCAN+rVV10 then chose among several forms. For this record DFT relaxed all but the 60 held atoms of the slab's 159 (ZrSi₄₄N₆₉H₄₅), in a periodic cell of 13.16 by 13.16 Å at 120° (1.50 nm²) that is 25 Å high. The cell's sides and the held atoms' places were set beforehand, with our DFT code, another plane-wave PAW code.", "dft": "Plane-wave PAW DFT in VASP 6.6.1, with a cutoff of 500 eV, the Γ point alone, Gaussian smearing of 0.01 eV and a dipole correction. Each gas is one molecule in a box, at the same cutoff. The PAW datasets are VASP's F_GW_new, H_GW, N_GW_new, Si and Zr_sv_GW, whose projectors are applied in real space on slabs. Structures were converged on r²SCAN+rVV10's own forces, to 0.03 eV/Å unless a doubt says otherwise, by our optimiser, in which a learned potential only chooses the next point. Each energy is then a single point from a fresh start, with its total moment held at a whole number. Where a closed shell on a slab had orbitals that polarise easily, or a narrow gap, a start with opposed moments was tried too, and a triplet if that won, if the gap was narrow or, in r²SCAN+rVV10, if one atom had filled and empty levels close together. A molecule with a small gap was tried at other total moments. Other methods began from r²SCAN+rVV10's moments, and on a slab kept an open shell's total. The lowest state is given, and that search can miss a lower one. The values in HSE06-D3(BJ), rev-vdW-DF2 and RPBE are such single points on r²SCAN+rVV10's structures, and not those methods' own minima or saddles. RPBE has no dispersion term, so can put a state that dispersion binds, as it does a large adsorbed molecule, far too high. Short launches in RPBE start each run, seed its spins, and print the charges of r²SCAN+rVV10's orbitals, which they then hold still. Their energies and forces, of which VASP can warn, aren't used. HSE06's exact exchange is on VASP's coarser grid (PRECFOCK = Fast), which by an estimate puts about 1% of such cases off by 0.02 to 0.05 eV, or over 10% of a small value.", "search": "Paths were searched with the potential PET-MAD (PET-MAD-S 1.6, learned from r²SCAN without spin), with D3(BJ) added. From 1 choice of reacting atoms it relaxed 154 poses with the bonds half made, tried to climb from 5 of them to saddles, and drove the bonds from 16 other starts, and found 16 paths, repeats included. 4 of the lowest paths were then tried in DFT. The record gives one that runs downhill from the gas if there is one, and otherwise the lowest, preferring those without side reactions. Each saddle has a negative curvature in DFT, and was followed down on both sides. A lower path, or another reaction altogether, may exist. Any barrier between the gas and the path's start wasn't searched for in DFT. Beside those counts, a second search from 22 new starts, with another learned potential, offered DFT one further path. The path that is given came from it. The lowest product was also sought by a second search, from new starts. Adsorbed forms were then sought again, by 144 relaxations on PET-MAD, this time also keeping those in which a proton passes to a base. Some began on the nearby NH₂ groups, which was only tried for hydrogen halides. DFT relaxed 1 of the new forms.", "clusters": "A value “on a cluster” is the slab's in HSE06-D3(BJ), plus the named method's less HSE06-D3(BJ)'s on H19FN8Si4Zr, which is cut from each structure around the reacting atoms, with H on its 13 cut bonds. A gas is its own cluster. Those runs are PySCF's, all-electron and scalar-relativistic (X2C), with density fitting and no counterpoise correction. The functionals are in x2c-TZVPPall with added diffuse functions, and the VV10 and rVV10 terms are evaluated on densities that were converged without them. Whatever the cluster leaves out, such as most of a molecule's binding by dispersion, stays the hybrid's. As a test of the cut, the change from r²SCAN+rVV10 to HSE06-D3(BJ) in the reaction energy differs by 0.01 eV between cluster and slab, or 1% of that value. In six steps of deposition, ωB97M-V's values on a cluster lay a mean 0.07 eV (6%) from its values on the whole slab in our DFT code, mostly binding more, and 0.19 eV (25%) for one adsorption.", "zero_point_terms": "They are harmonic, from the vibrations of 13 atoms at and around the reacting bonds, with all the others held. DFT's are from central differences of 0.03 Å, which soften the turning of an X–H, so that a free H₂'s or HF's reads up to about 200i cm⁻¹. "}, "known_errors": ["Where 17 saddles from the same search were set against experiments, mostly for small molecules on silicon and metals, r²SCAN+rVV10's energy from the gas was off by 0.38 eV on average (70% of their mean size), and too low in 16. Against seven measured activation energies of eliminations from silanes, halodisilanes and germanes in the gas, r²SCAN+rVV10 with zero-point terms was off by 0.18 eV on average (8%), and missed our mark on the changes between like reactions (0.28 eV off, or about 100% of their mean size). On those molecules ωB97M-V (7%) and CCSD(T) (5%) met our marks. The highest step of one atom's removal didn't predict the measured activation energies of eight whole etches of Si and SiO₂, and missed our mark. Three of those, all by halogens or their atoms, had a stage for which no path to a stable product was found, and the other five were off by 0.8 eV on average (about 80%). These checks, and any counts of repeated searches, are from calculations in our DFT code, another code. The quickest 26 of 28 steps that were searched afresh in both codes had the same sort of outcome, though in one a search found only a part of the path. Their r²SCAN+rVV10 barriers and other energies differed by a mean 0.018 eV (under 2%), and by at most 0.05 eV but for two reaction energies (0.13 and 0.28 eV), whose searches probably found different products. The other 2 weren't compared.", "In a random 44 steps with a whole barrier, a harder search from another seed moved that by a mean 0.04 eV (3%), and lowered no highest saddle by over 0.05 eV, but in two it found only a barrier 0.3 or 0.5 eV (5 or 48%) higher. Of eight with a partial or stray path, it lowered one by 1.05 eV (75% of those barriers' mean). Of 11 with no barrier, it gave a saddle in one. ", "Energies are electronic ones, extrapolated to no smearing, with no zero-point, thermal or entropy terms and no spin–orbit coupling. They hold for this slab and coverage, and the slab's size wasn't varied for this case.", "A lower adsorbed form may still lie nearby. "], "doubts": ["The crystal's own narrow channels run straight through the slab, to its held back.", "Some of these results are doubtful; see the notes after them."], "reacting_bonds": {"mechanism_searched": "The reacting Zr atom gains F, and the N atom from which it parts gains H.", "site_and_mechanism": "directly", "bonds_to_form": ["Zr85–F160", "N133–H161"], "bonds_to_break": ["F160–H161", "Zr85–N133"]}, "outcome": "One saddle was found on the path. The step's largest rise is from the path's start to the products apart.", "values": [{"quantity": "barrier, for a later part of the step", "definition": "The energy of the saddle less that of the path's start.", "eV": {"r²SCAN+rVV10": 0.3, "HSE06-D3(BJ)": 0.25, "rev-vdW-DF2": 0.28, "RPBE": 0.19, "ωB97M-V on a cluster": 0.31}, "agreement": "The slab's 3 methods with dispersion span 0.05 eV, or 17% of r²SCAN+rVV10's value.", "zero_point_term_to_add_eV": {"r²SCAN+rVV10": -0.05}}, {"quantity": "saddle's energy from the gas, for a later part of the step", "definition": "The energy of the saddle less that of the reactants apart. It's negative where the saddle lies below the gas's level.", "eV": {"r²SCAN+rVV10": -1.71, "HSE06-D3(BJ)": -1.57, "rev-vdW-DF2": -1.59, "RPBE": -1.31, "ωB97M-V on a cluster": -1.59}, "agreement": "The slab's 3 methods with dispersion agree on the sign, and span 0.14 eV, or 8% of r²SCAN+rVV10's value. RPBE, without dispersion, has the same sign as r²SCAN+rVV10.", "zero_point_term_to_add_eV": {"r²SCAN+rVV10": 0.14}}, {"quantity": "reverse barrier, for a part of the step", "definition": "The energy of the saddle less that of the path's end.", "eV": {"r²SCAN+rVV10": 0.17, "HSE06-D3(BJ)": 0.24, "rev-vdW-DF2": 0.2, "RPBE": 0.27, "ωB97M-V on a cluster": 0.23}, "agreement": "The slab's 3 methods with dispersion span 0.07 eV, or 41% of r²SCAN+rVV10's value.", "zero_point_term_to_add_eV": {"r²SCAN+rVV10": -0.01}}, {"quantity": "largest rise", "definition": "Each method's own largest rise from one state to a later one, between the reactants and the products, among the states that it calculated. In r²SCAN+rVV10 it's from the path's start to the products apart.", "eV": {"r²SCAN+rVV10": 0.59, "HSE06-D3(BJ)": 0.48, "rev-vdW-DF2": 0.5, "RPBE": 0.19, "ωB97M-V on a cluster": 0.52}, "agreement": "The slab's 3 methods with dispersion span 0.11 eV, or 19% of r²SCAN+rVV10's value.", "zero_point_term_to_add_eV": {"r²SCAN+rVV10": -0.11}}, {"quantity": "reaction energy", "definition": "The energy of the products apart less that of the reactants apart. It's negative where the step releases energy. The surface after was relaxed from this path's end, and may not be in its lowest form.", "eV": {"r²SCAN+rVV10": -1.42, "HSE06-D3(BJ)": -1.34, "rev-vdW-DF2": -1.38, "RPBE": -1.52, "ωB97M-V on a cluster": -1.38}, "agreement": "The slab's 3 methods with dispersion agree on the sign, and span 0.08 eV, or 6% of r²SCAN+rVV10's value. RPBE, without dispersion, has the same sign as r²SCAN+rVV10.", "zero_point_term_to_add_eV": {"r²SCAN+rVV10": 0.07}}, {"quantity": "reaction energy before anything leaves", "definition": "The energy of the path's end less that of the reactants apart.", "eV": {"r²SCAN+rVV10": -1.88, "HSE06-D3(BJ)": -1.81, "rev-vdW-DF2": -1.79, "RPBE": -1.58, "ωB97M-V on a cluster": -1.82}, "agreement": "The slab's 3 methods with dispersion agree on the sign, and span 0.09 eV, or 5% of r²SCAN+rVV10's value. RPBE, without dispersion, has the same sign as r²SCAN+rVV10.", "zero_point_term_to_add_eV": {"r²SCAN+rVV10": 0.15}}, {"quantity": "desorption energy of what leaves", "definition": "The energy of the products apart less that of the path's end. It includes the surface's relaxation afterwards, and no barrier to it was searched for.", "eV": {"r²SCAN+rVV10": 0.46, "HSE06-D3(BJ)": 0.46, "rev-vdW-DF2": 0.42, "RPBE": 0.06, "ωB97M-V on a cluster": 0.44}, "agreement": "The slab's 3 methods with dispersion agree on the sign, and span 0.04 eV, or 9% of r²SCAN+rVV10's value. RPBE, without dispersion, has the same sign as r²SCAN+rVV10.", "zero_point_term_to_add_eV": {"r²SCAN+rVV10": -0.08}}], "rate_constants": {"about": "log₁₀ of rates in s⁻¹ over one saddle at one site, by harmonic transition-state theory. Each takes its method's energies, and r²SCAN+rVV10's quantum vibrations of the atoms that the zero-point terms cover, with those under 50 cm⁻¹ raised to that. The spread is that of the methods with dispersion. It isn't the whole error, since tunnelling, other paths, anharmonic motion and the other atoms' entropy are left out. None is given where a barrier is too low for the theory, or from a molecule that the method binds by under 3kT. They haven't been checked against measurements, and aren't rates of growth or etching.", "tables": [{"of": "From the path's start over the saddle. The molecule can desorb instead, so this doesn't rank gases by how readily they react. That saddle is only a later part's, and an earlier one may lie higher. The products lie above this saddle, so the whole step can be far slower.", "rates": [{"celsius": 25, "log10_per_second": {"r²SCAN+rVV10": 8.4, "HSE06-D3(BJ)": 9.3, "rev-vdW-DF2": 8.7, "RPBE": 10.2, "ωB97M-V on a cluster": 8.2}, "spread_in_decades": 1.1}, {"celsius": 250, "log10_per_second": {"r²SCAN+rVV10": 10.4, "HSE06-D3(BJ)": 10.9, "rev-vdW-DF2": 10.6, "RPBE": 11.4, "ωB97M-V on a cluster": 10.3}, "spread_in_decades": 0.6}, {"celsius": 600, "log10_per_second": {"r²SCAN+rVV10": 11.5, "HSE06-D3(BJ)": 11.8, "rev-vdW-DF2": 11.6, "RPBE": 12.1, "ωB97M-V on a cluster": 11.4}, "spread_in_decades": 0.4}]}, {"of": "Backwards from the path's end over the saddle. The molecule can desorb instead, so this doesn't rank gases by how readily they react. That saddle is only a later part's, and an earlier one may lie higher.", "rates": [{"celsius": 25, "log10_per_second": {"r²SCAN+rVV10": 9.7, "HSE06-D3(BJ)": 8.6, "rev-vdW-DF2": 9.2, "RPBE": null, "ωB97M-V on a cluster": 8.7}, "spread_in_decades": 1.1}, {"celsius": 250, "log10_per_second": {"r²SCAN+rVV10": 11.0, "HSE06-D3(BJ)": 10.3, "rev-vdW-DF2": 10.6, "RPBE": null, "ωB97M-V on a cluster": 10.4}, "spread_in_decades": 0.7}, {"celsius": 600, "log10_per_second": {"r²SCAN+rVV10": 11.6, "HSE06-D3(BJ)": 11.2, "rev-vdW-DF2": 11.4, "RPBE": null, "ωB97M-V on a cluster": 11.3}, "spread_in_decades": 0.4}]}]}, "notes": ["A separate search over sites and conformers found no product of this equation alone that lies more than 0.05 eV below this path's.", "The first search's path had its top at -1.71 eV from the reactants apart in r²SCAN+rVV10, and a saddle at which none of the step's bonds was clearly changing. So the search was repeated from another seed. That gave a path whose saddles and end reach -1.71 eV, and whose reaction energy, with any further reactions, is -1.42 eV. It was less sound or not clearly better, so this record gives the first. The first's reaction energy is -1.42 eV."], "states": {"about": "All of these are r²SCAN+rVV10's, unless a key names another method. An atom's number is its place in the cell, and a bonded neighbour is any atom within about 1.3 times the sum of the covalent radii, which at a saddle can be a mere contact. Energies count from the surface before the step, with any arriving gas far away. An imaginary wavenumber is from DFT's curvature along a direction that the optimiser's model gave, so its size is roughly a lower limit. Stiff vibrations are the harmonic ones above 1300 cm⁻¹, of the atoms around the reacting bonds alone. A slab's gap and edges are those of the whole thin slab at its k-points, surface states and underside included, so they aren't the material's own. Where a molecule has no bound empty level, its LUMO is a state of its box. The dipole is the whole cell's, and is positive where its positive end is on top. Bader's charges are from VASP's smooth valence density, in basins that critic2 found, and in tests lay up to 0.23 e from those of our DFT code (about 6% of Si's, and 10% of H's). ", "in_order": [{"state": "the surface before the step", "is": "a minimum", "lengths_Å": {"Zr85–N133": 2.1}, "stiff_vibrations_per_cm": [1523, 3383, 3428, 3436, 3484, 3579], "bonded_neighbours_Å": {"Zr85": "N79 2.06, N99 2.06, N94 2.07, N133 2.10, N100 2.64", "N133": "H139 1.01, H136 1.01, Zr85 2.10"}, "bader_charges_e": {"Zr85": 2.44, "N133": -1.47}, "gap_eV": {"r²SCAN+rVV10": 3.66, "HSE06-D3(BJ)": 4.14}, "band_edges_from_the_vacuum_eV": {"r²SCAN+rVV10": {"highest_filled": -4.28, "lowest_empty": -0.63}, "HSE06-D3(BJ)": {"highest_filled": -4.87, "lowest_empty": -0.73}}, "dipole_e_Å": 0.72}, {"state": "the arriving gas", "is": "a molecule of HF", "lengths_Å": {"F160–H161": 0.92}, "stiff_vibrations_per_cm": [4055], "bonded_neighbours_Å": {"F160": "H161 0.92", "H161": "F160 0.92"}, "bader_charges_e": {"F160": -0.77, "H161": 0.77}, "homo_lumo_gap_eV": {"r²SCAN+rVV10": 9.72, "HSE06-D3(BJ)": 10.73}}, {"state": "the path's start", "is": "a minimum", "energy_eV": -2.01, "lengths_Å": {"Zr85–F160": 2.05, "N133–H161": 1.02, "F160–H161": 2.23, "Zr85–N133": 2.49}, "stiff_vibrations_per_cm": [1644, 1653, 3373, 3410, 3441, 3482, 3497, 3543], "bonded_neighbours_Å": {"Zr85": "N99 2.05, N79 2.09, N94 2.12, N133 2.49, N103 2.80, N100 2.81, F160 2.05", "N133": "H161 1.02, H139 1.02, H136 1.02, Zr85 2.49", "F160": "Zr85 2.05", "H161": "N133 1.02"}, "bader_charges_e": {"Zr85": 2.52, "N133": -1.33, "F160": -0.79, "H161": 0.46, "sum over the atoms from the gas": -0.33}, "gap_eV": {"r²SCAN+rVV10": 3.54, "HSE06-D3(BJ)": 4.0}, "dipole_e_Å": 0.78}, {"state": "the saddle", "is": "a saddle", "energy_eV": -1.71, "lengths_Å": {"Zr85–F160": 2.01, "N133–H161": 1.02, "F160–H161": 1.91, "Zr85–N133": 3.39}, "angles_deg": {"H161–F160–Zr85": 101, "N133–Zr85–F160": 55, "F160–H161–N133": 143, "Zr85–N133–H161": 61}, "stiff_vibrations_per_cm": [1654, 1685, 3349, 3366, 3380, 3459, 3497, 3534], "bonded_neighbours_Å": {"Zr85": "F160 2.01, N99 2.02, N79 2.06, N94 2.07, N100 2.72", "N133": "H136 1.02, H161 1.02, H139 1.02", "F160": "Zr85 2.01", "H161": "N133 1.02"}, "bader_charges_e": {"Zr85": 2.49, "N133": -1.32, "F160": -0.78, "H161": 0.49}, "gap_eV": {"r²SCAN+rVV10": 3.68, "HSE06-D3(BJ)": 4.19}, "dipole_e_Å": 0.6}, {"state": "the path's end", "is": "a minimum", "energy_eV": -1.88, "lengths_Å": {"Zr85–F160": 2.0, "N133–H161": 1.02, "F160–H161": 1.97, "Zr85–N133": 4.35}, "stiff_vibrations_per_cm": [1651, 1690, 3195, 3355, 3364, 3373, 3456, 3547], "bonded_neighbours_Å": {"Zr85": "F160 2.00, N79 2.05, N99 2.05, N94 2.06, N100 2.62", "N133": "H136 1.01, H139 1.02, H161 1.02", "F160": "Zr85 2.00", "H161": "N133 1.02"}, "bader_charges_e": {"Zr85": 2.49, "N133": -1.33, "F160": -0.78, "H161": 0.48}, "gap_eV": {"r²SCAN+rVV10": 3.78, "HSE06-D3(BJ)": 4.31}, "dipole_e_Å": 0.54}, {"state": "the surface after the step", "is": "a minimum", "lengths_Å": {"Zr85–F160": 1.98}, "stiff_vibrations_per_cm": [3349, 3397, 3437], "bonded_neighbours_Å": {"Zr85": "F160 1.98, N79 2.05, N99 2.06, N94 2.06, N100 2.63", "F160": "Zr85 1.98"}, "bader_charges_e": {"Zr85": 2.5, "F160": -0.77}, "gap_eV": {"r²SCAN+rVV10": 3.83, "HSE06-D3(BJ)": 4.35}, "band_edges_from_the_vacuum_eV": {"r²SCAN+rVV10": {"highest_filled": -4.55, "lowest_empty": -0.72}, "HSE06-D3(BJ)": {"highest_filled": -5.14, "lowest_empty": -0.79}}, "dipole_e_Å": 0.5}, {"state": "the leaving gas", "is": "a molecule of NH₃", "lengths_Å": {"N133–H161": 1.01}, "stiff_vibrations_per_cm": [1663, 1666, 3451, 3572, 3575], "bonded_neighbours_Å": {"N133": "H139 1.01, H161 1.01, H136 1.01", "H161": "N133 1.01"}, "bader_charges_e": {"N133": -1.23, "H161": 0.41}, "homo_lumo_gap_eV": {"r²SCAN+rVV10": 6.21, "HSE06-D3(BJ)": 6.76}}]}, "structures": {"about": "Positions in Å of the reacting groups and the atoms that hold them, with the vacuum along +z. The minima and saddles are r²SCAN+rVV10's. The slab is periodic in its plane, so two bonded atoms may be printed a cell apart.", "the path's start": "N79 1.97 1.29 11.47; Zr85 1.71 1.81 13.47; N94 2.23 3.86 13.38; N99 -0.17 2.42 12.94; N100 4.41 2.36 12.90; N103 2.18 -0.91 13.00; N133 3.24 1.69 15.44; H136 3.76 2.55 15.59; H139 3.91 0.92 15.45; F160 0.73 1.01 15.08; H161 2.58 1.54 16.20", "the saddle": "N79 1.97 1.28 11.44; Zr85 1.73 1.88 13.39; N94 2.24 3.89 13.36; N99 -0.18 2.39 12.96; N100 4.37 2.36 12.94; N103 2.16 -0.92 12.98; N133 4.00 0.49 15.50; H136 4.56 0.75 16.31; H139 4.20 -0.49 15.29; F160 1.32 1.23 15.25; H161 3.02 0.54 15.78", "the path's end": "N79 2.01 1.29 11.42; Zr85 1.80 1.90 13.36; N94 2.24 3.91 13.31; N99 -0.18 2.35 13.01; N100 4.35 2.36 12.94; N103 2.15 -0.93 12.97; N133 4.72 -0.02 15.95; H136 4.93 -0.16 16.93; H139 4.47 -0.93 15.56; F160 2.16 1.24 15.21; H161 3.87 0.54 15.90"}, "notes_on_the_results": {"doubts": ["At the path's start F160–H161 parted already. No saddle was located for that, and one may lie higher.", "One of the potential's lowest adsorbed complexes reacted as DFT relaxed it, by this step or another, so there may be a way with no barrier.", "At the saddle none of the step's own bonds is clearly forming or breaking: each is either well beyond a bond's length or little changed by the unstable mode, in which H155 moves most. So it's either a very loose saddle or that of another motion on the way, such as a group's turning. Values that rest on it are this path's, and a better path may lie lower."]}, "run_times": ["search for the step's paths with the learned potential PET-MAD and D3(BJ), 2 runs (161 atoms): 3,061 to 6,366 s each on 16 vCPUs (AMD EPYC).", "starts for a second search with the learned potential PET-MAD and D3(BJ), 2 runs (161 atoms): 444 to 707 s each on 8 vCPUs (AMD EPYC).", "searches for saddles and their ends with a learned potential, and not DFT, 2 runs (161 atoms): 64 to 72 s each on one shared H100.", "single points on a second search's paths with the learned potential PET-MAD and D3(BJ), 2 runs (161 atoms): 203 to 302 s each on 4 vCPUs (AMD EPYC).", "search for the lowest product with the learned potential PET-MAD and D3(BJ), 2 runs (161 atoms): 287 to 367 s each on 16 vCPUs (AMD EPYC, Intel Xeon).", "first guesses at the step's saddles with the learned potential PET-MAD and D3(BJ) (161 atoms): 648 s on 16 vCPUs (AMD EPYC).", "relaxations with a learned potential, and not DFT (157 atoms): 20 s on one shared H100.", "checks of the proposed structures with the learned potential PET-MAD and D3(BJ) (161 atoms): 87 s on 8 vCPUs (AMD EPYC).", "search for adsorbed complexes with the learned potential PET-MAD and D3(BJ), 2 runs (161 atoms): 246 to 553 s each on 16 vCPUs (Intel Xeon).", "single points of a molecule or a capped cluster in HSE06-D3(BJ), ωB97M-V, r²SCAN+rVV10, in a triple-zeta basis, in PySCF, 5 runs (29 to 33 atoms): 340 to 512 s each on 16 vCPUs (AMD EPYC, Intel Xeon).", "single points of a molecule or a capped cluster in HSE06-D3(BJ), ωB97M-V, r²SCAN+rVV10, in a triple-zeta basis, in PySCF, 2 runs (2 to 4 atoms): 10 s each on 8 vCPUs (AMD EPYC)."]}